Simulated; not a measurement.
{"formula": "Li2ReF6", "space_group": "P4_2/mnm", "property": "relaxed structure and formation energy", "method": {"name": "r²SCAN", "program": "dft", "known_error": "On oxides and halides in our tests, it missed measured formation enthalpies by 0.07 eV per atom and volumes by 1% on average. Its competing phases and elements may have used any of our builds. Put on one zero, their energies agreed within 0.13 meV per atom in nine of ten, but about one magnetic run in fifty ended in another state."}, "notes": ["A learned potential took the relaxation's first steps, and DFT finished it. No distortion of lower symmetry was looked for, except any that an order of spins or orbitals brings, so the crystal may be unstable against one.", "The values with spin–orbit coupling rest on a further run, with no atom moved and the spins started along c. All the others leave it out.", "The hull is built from a list of measured and predicted phases of these elements, in the same method. Most of those were relaxed by a learned potential and then loosely by DFT, which in a few left the potential's cell as it was.", "In our tests the cohesive energies of 22 transition metals missed by 0.4 eV per atom on average, and a compound carries its elements' errors in proportion.", "A label such as F1 counts that element's sites, in the structure's order.", "The formation energy is relative to bcc Li, hcp Re and F₂ molecules.", "With spin–orbit coupling a gap in r²SCAN is usually too narrow, so it needn't be nearer the real one than the gap without.", "The magnetic orders were compared without spin–orbit coupling, which is strong on Re, and can change which is lowest.", "r²SCAN can choose the wrong magnetic order, or give one to a crystal that really has none."], "caution": "Some of these results are doubtful; see the notes after them.", "structure": {"cell": {"a": 4.661, "c": 9.137}, "sites": [["Li", "4e", 0, 0, 0.3376], ["Re", "2a", 0, 0, 0], ["F", "4f", 0.2979, 0.2979, 0], ["F", "8j", 0.3048, 0.3048, 0.3378]], "relaxed_in": "r²SCAN", "before_relaxation": {"source": "a calculated one from the Open Quantum Materials Database", "space_group": "P4_2/mnm", "cell": {"a": 4.561, "c": 8.964}, "sites": [["Li", "4e", 0, 0, 0.3363], ["Re", "2a", 0, 0, 0], ["F", "4f", 0.3037, 0.3037, 0], ["F", "8j", 0.3003, 0.3003, 0.3336]]}}, "values": {"formation_energy_eV_per_atom": -2.754, "energy_above_hull_meV_per_atom": 0, "cohesive_energy_eV_per_atom": 4.53, "band_gap_eV": 2.53, "gap_is_direct": true, "least_direct_gap_eV": 2.53, "density_g_per_cm3": 5.25, "volume_Å3_per_atom": 11.03, "magnetic_order": "antiferromagnetic", "kind_of_order_is_decided_in_this_method": true, "net_moment_μB_per_formula_unit": 0.0, "formation_energy_with_spin_orbit_eV_per_atom": -2.746, "band_gap_with_spin_orbit_eV": 2.3, "dimensions_of_bonding": 3, "is_polar": false, "nearest_neighbours_Å": {"Re–F": 1.96, "Li–F": 1.99}, "neighbours": {"Li": "6 F (2 at 1.99, 2 at 2.01 and 2 at 2.05 Å) [LiF₆ octahedron, angles 78 to 99°]", "Re": "6 F at 1.96 Å [ReF₆ octahedron, angles 82 to 98°]", "F1": "1 Re at 1.96 Å and 2 Li at 1.99 Å", "F2": "1 Re at 1.96 Å and 2 Li at 2.01 and 2.05 Å"}, "shortest_distances_of_other_pairs_Å": {"Li–Li": 2.97, "Li–Re": 3.08}, "lowest_mixture_of_other_formulas": [{"formula": "LiReF6", "space_group": "R-3", "share_of_atoms": 0.711, "formation_energy_eV_per_atom": -2.602, "structure_is_by_analogy": true}, {"formula": "LiF", "space_group": "Fm-3m", "share_of_atoms": 0.267, "formation_energy_eV_per_atom": -3.171, "structure_is_from": "the Materials Project"}, {"formula": "Re", "share_of_atoms": 0.022}], "energy_above_that_mixture_meV_per_atom": -58}, "notes_on_the_results": {"notes": ["The lowest orders that were compared lie within 1 meV per magnetic atom of each other, so in this method the crystal would order only below about 10 K, if at all, unless other pairs of spins couple more strongly.", "Through its 6 F, Li shares edges with 1 Li and 1 Re, and corners with 4 Li (Li–F–Li 129°) and 4 Re. Through its 6 F, Re shares edges with 2 Li, and corners with 8 Li.", "Learned potentials relaxed some other structures of this formula and put them higher, and DFT didn't calculate them. The nearest is in space group P-3m1, and is estimated to lie about 125 meV per atom higher.", "The relaxed crystal is itself among the listed phases, one from OQMD.", "The band gap is direct, at Γ. The valence bands are as high at Z, to within 0.01 eV.", "Without a U, the gap in r²SCAN of a compound with moments on an open d shell can be several times too narrow."]}, "run_times": {"relaxation_and_ground_state": ["The learned potential PET-MAD, first guess at the structure, which DFT may not use (18 atoms): 18 s on 4 vCPUs (Intel Xeon).", "r²SCAN single point, 9 runs: from 5 s (18 atoms, 36 k-points, light settings) to 37 s (36 atoms, 18 k-points, spin-polarised, light settings) on 4 vCPUs, summing to 2.2 min.", "r²SCAN single point, 2 runs (spin-polarised): 6 s (36 atoms, 32 k-points, light settings) and 8 s (18 atoms, 192 k-points) on 16 vCPUs (AMD EPYC).", "r²SCAN relaxation (18 atoms, 75 k-points, spin-polarised, 6 steps): 8 s on 16 vCPUs (AMD EPYC).", "r²SCAN single point with band energies, 2 runs (18 atoms, 192 k-points, spin-polarised): 10 s (bands at 17 k-points) and 15 s (bands at 87 k-points) on 16 vCPUs.", "r²SCAN single point with band energies (18 atoms, 36 k-points, bands at 13 k-points, spin-polarised): 22 s on 4 vCPUs (Intel Xeon).", "r²SCAN+SOC single point with band energies, 2 runs (18 atoms, 36 k-points): 8 s (bands at 13 k-points) and 10 s (with a search for the band edges over many further k-points) on 16 vCPUs (AMD EPYC).", "Together these used 29 vCPU-minutes."]}}